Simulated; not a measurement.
{"formula": "Ga2Te2S", "space_group": "Cc", "property": "orbital make-up of the electronic states", "method": {"name": "r²SCAN+rVV10, with Löwdin's projections of the states", "program": "our DFT code", "known_error": "In our tests on 61 crystals, our DFT code and VASP agreed within 0.05 eV on a centre and 1 point on a share nine times in ten, but another choice of orbitals often changes a share by 10 to 60% of itself, and typically moves a centre by 0.1 eV, or by 0.3 for an early metal's d and 0.7 for a metal's p."}, "notes": ["Our DFT code projects the states on free atoms' orbitals, made orthogonal by Löwdin's method, and our own script averages over energy, so counts and shares are approximate.", "A shell's centre is the mean energy of the middle 80% of its filled states, over all its element's atoms, and its marks are the means around their 10% and 90% points. Its count includes its share of the bonds, so a formally empty shell has one too.", "Energies are from the valence-band top, and states are counted down to −17 eV. A shell may have gaps between its marks, so its centre is a mean and needn't be a level. Weight in a distant band can pull a mark far out, and the centre too.", "The shares of the highest filled and the lowest empty state are means over any states that are degenerate with them. Those within 0.3 eV can differ, since a flatter band nearby can outweigh that state.", "The rest of the states lies in shells that aren't named, such as most elements' outer s, or in no orbital, as between the atoms.", "These states are calculated without spin–orbit coupling, which would split Te 5p.", "The remaining notes are on the crystal's structure and ground state.", "The gap in r²SCAN+rVV10 is typically 20 to 30% too narrow, by our tests.", "With spin–orbit coupling a gap in r²SCAN+rVV10 is usually too narrow, so it needn't be nearer the real one than the gap without."], "values": {"filled_shells": {"Ga 4s": {"electrons_per_atom": 1.1, "centre_eV": -7.01, "lower_mark_eV": -12.4, "upper_mark_eV": -4.1}, "Ga 4p": {"electrons_per_atom": 1.8, "centre_eV": null, "lower_mark_eV": null, "upper_mark_eV": -1.4}, "Te 5s": {"electrons_per_atom": 1.7, "centre_eV": -10.77, "lower_mark_eV": -12.0, "upper_mark_eV": -5.8}, "Te 5p": {"electrons_per_atom": 4.2, "centre_eV": -2.35, "lower_mark_eV": -5.6, "upper_mark_eV": -0.6}, "S 3p": {"electrons_per_atom": 4.6, "centre_eV": -2.29, "lower_mark_eV": -5.5, "upper_mark_eV": -0.6}}, "shares_within_0.3_eV_of_the_valence_band_top_percent": {"Te 5p": 55, "S 3p": 39, "Ga 4p": 3, "Te 5s": 1, "the rest": 2}, "shares_within_0.3_eV_of_the_conduction_band_bottom_percent": {"Ga 4s": 34, "Te 5p": 29, "Ga 4p": 16, "S 3p": 7, "Te 5s": 3, "the rest": 10}, "shares_of_the_highest_filled_state_percent": {"Te 5p": 61, "S 3p": 34, "Ga 4p": 2, "Te 5s": 1, "the rest": 2}, "shares_of_the_lowest_empty_state_percent": {"Ga 4s": 41, "Te 5p": 29, "S 3p": 11, "Ga 4p": 6, "Te 5s": 3, "the rest": 9}}, "structure": {"cell": {"a": 12.125, "b": 6.953, "c": 7.892, "beta": 120.95}, "sites": [["Ga", "4a", 0, 0.0535, 0], ["Ga", "4a", 0.151, 0.3874, 0.4987], ["Te", "4a", 0.0086, 0.4153, 0.1098], ["Te", "4a", 0.3525, 0.3875, 0.1133], ["S", "4a", 0.1899, 0.0906, 0.6217]], "relaxed_in": "r²SCAN+rVV10", "starting_structure": "a calculated one from the Open Quantum Materials Database"}, "ground_state": {"method": "r²SCAN+rVV10", "program": "our DFT code", "energy_above_hull_meV_per_atom": 33, "magnetic_order": "none"}, "notes_on_the_results": {"notes": ["Part of Ga 4p lies far down, among the s bands, which pull its lower mark down to −11.8 eV, and can pull its centre too, which comes out at −4.85 eV, so neither is given as a value."]}, "run_times": {"this_property": ["Our DFT code, r²SCAN+rVV10 single point with density of states (10 atoms, 5×5×5 k-mesh, 11×11×11 k-mesh for the density of states): 88 s on 16 vCPUs (AMD EPYC)."]}}